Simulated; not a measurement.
{"series": "SiI3CH2CHCH2*, on the clean faces of conductors", "what_changes": "the face", "about": "These values are gathered from the members' own records, and the series may have further members that aren't given here. A pair of members is compared in the methods that have both. The methods disagree on it if two put it in opposite orders, each by more than any stated margin, and it's otherwise too close to tell if one is within that margin. Signs are counted likewise. A percentage is null where the mean size is within the margin. Agreement between methods doesn't show that they're right.", "quantities": [{"quantity": "the energy of SiI3CH2CHCH2(g) → SiI3CH2CHCH2*, in eV", "methods_and_checks": ["Plane-wave PAW DFT. rev-vdW-DF2 made the structures and vibrations, from starts that learned potentials proposed, and r²SCAN+rVV10, optB88-vdW and RPBE are single points on those structures. optB88-vdW is close kin to rev-vdW-DF2, so their agreement shows little, and RPBE has no dispersion, so it binds large fragments too weakly. A star marks what is adsorbed. Each fragment is alone in its cell on a clean face, where a film that grows is crowded and rough. Energies are electronic, with no zero-point energy unless they say so. Against 9 binding energies of H, O and small molecules on Ru, Rh and Ir, derived from measurements, the mean absolute error was 0.33 eV (29% of the mean size) in rev-vdW-DF2, 0.49 (43%) in r²SCAN+rVV10, 0.33 (29%) in optB88-vdW and 0.29 (25%) in RPBE. In rev-vdW-DF2, all of them were too strong. RPBE's error is mostly that of NH₃ and two alkanes, which it binds too weakly or not at all. In rev-vdW-DF2, 7 differences between them of over 0.2 eV (0.61 on average) were 25% off, and 100% had the right sign. So rev-vdW-DF2 missed our pass mark (0.2 eV and 25%, with differences under 50% off and 85% right in sign). Trends between faces are barely tested. No measured case had a halogen, a precursor or a large ligand, or was on Mo or a compound."], "members": [{"member": "CoSi(100)", "rev-vdW-DF2": -2.4, "r²SCAN+rVV10": -2.66, "optB88-vdW": -2.36, "RPBE": -0.53}, {"member": "CoSi₂(110)", "rev-vdW-DF2": -1.74, "r²SCAN+rVV10": -2.01, "optB88-vdW": -1.83, "RPBE": 0.01}, {"member": "CoSi₂(111)", "rev-vdW-DF2": -0.94, "r²SCAN+rVV10": -1.24, "optB88-vdW": -0.9, "RPBE": 0.4}, {"member": "IrSi(011)", "rev-vdW-DF2": -1.6, "r²SCAN+rVV10": -1.96, "optB88-vdW": -1.49, "RPBE": 0.17}, {"member": "MnP-type RhSi(011)", "rev-vdW-DF2": -1.49, "r²SCAN+rVV10": -1.65, "optB88-vdW": -1.59, "RPBE": -0.01}, {"member": "NiSi(010)", "rev-vdW-DF2": -2.36, "r²SCAN+rVV10": -2.73, "optB88-vdW": -2.33, "RPBE": -0.54}, {"member": "NiSi(111)", "rev-vdW-DF2": -1.92, "r²SCAN+rVV10": -2.14, "optB88-vdW": -2.0, "RPBE": -0.43}, {"member": "NiSi₂(111)", "rev-vdW-DF2": -1.31, "r²SCAN+rVV10": -1.44, "optB88-vdW": -1.41, "RPBE": 0.11}, {"member": "PtSi(011)", "rev-vdW-DF2": -2.03, "r²SCAN+rVV10": -2.38, "optB88-vdW": -2.08, "RPBE": -0.56}, {"member": "δ-Ni₂Si(100)", "note": "In DFT 1 of its 5 starts didn't stay whole, and the lowest of those became SiI2CH2CHCH2* + I*, so this minimum may be a high and short-lived one, whose energy is no guide to how strongly the face binds it.", "rev-vdW-DF2": -2.45, "r²SCAN+rVV10": -2.69, "optB88-vdW": -2.45, "RPBE": -0.75}], "agreement": {"margin": 0.05, "all methods but RPBE": {"on_each_member's_sign": {"agree": 10, "disagree": 0}, "on_each_pair's_order": {"agree": 40, "disagree": 1, "too_close_to_tell": 4}}, "all methods": {"on_each_member's_sign": {"agree": 5, "disagree": 3, "too_close_to_tell": 2}, "on_each_pair's_order": {"agree": 36, "disagree": 2, "too_close_to_tell": 7}}, "r²SCAN+rVV10 against rev-vdW-DF2": {"on_each_member's_sign": {"agree": 10, "disagree": 0}, "on_each_pair's_order": {"agree": 41, "disagree": 0, "too_close_to_tell": 4}, "mean_difference": -0.266, "mean_absolute_difference_as_percent_of_the_mean_size": 14.6, "mean_absolute_difference_in_changes_between_members_as_percent_of_their_mean_size": 16.3}, "optB88-vdW against rev-vdW-DF2": {"on_each_member's_sign": {"agree": 10, "disagree": 0}, "on_each_pair's_order": {"agree": 42, "disagree": 1, "too_close_to_tell": 2}, "mean_difference": -0.02, "mean_absolute_difference_as_percent_of_the_mean_size": 3.5, "mean_absolute_difference_in_changes_between_members_as_percent_of_their_mean_size": 14.4}, "RPBE against rev-vdW-DF2": {"on_each_member's_sign": {"agree": 5, "disagree": 3, "too_close_to_tell": 2}, "on_each_pair's_order": {"agree": 38, "disagree": 2, "too_close_to_tell": 5}, "mean_difference": 1.61, "mean_absolute_difference_as_percent_of_the_mean_size": 88.3, "mean_absolute_difference_in_changes_between_members_as_percent_of_their_mean_size": 37.3}}}]}